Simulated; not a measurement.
{"formula": "Mn5Pd4Au", "space_group": "P4/mmm", "property": "magnetic ground state among collinear orders", "method": {"name": "r²SCAN", "program": "dft", "known_error": "On metals of V to Ni other than oxides and halides in our tests, it told rightly whether a magnet has a net moment or is an antiferromagnet in 82 of 96, made strong magnets' net moments 14% too large on average, and gave moments to 13 of 22 that have no magnetic order. Its competing phases and elements may have used any of our builds. Put on one zero, their energies agreed within 0.13 meV per atom in nine of ten, but about one magnetic run in fifty ended in another state."}, "notes": ["The moments are spins alone, and a site's is that within a sphere whose radius is about 0.4 of its atom's shortest bond.", "A label such as Mn1 counts that element's sites, in the structure's order.", "The values with spin–orbit coupling rest on a further run, with no atom moved and the spins started along c. All the others leave it out.", "Plain r²SCAN's moments in the antiferromagnetic metals that we tested were about right where the measured ones are large, but 1 to 2 μB too high where those are about 2 μB or less. Plain r²SCAN also gives moments, small or large, to many metals that have no magnetic order.", "r²SCAN's large moments on Mn made several metals' volumes over 5% too large in our tests."], "caution": "Some of these results are doubtful; see the notes after them.", "values": {"magnetic_order": "antiferromagnetic", "kind_of_order_is_decided_in_this_method": true, "net_moment_μB_per_formula_unit": 0.0, "site_moments_μB": {"Mn1": [4.13, -4.13], "Mn2": [4.13, -4.13], "Mn3": [4.15, -4.15]}, "with_spin_orbit": {"sizes_of_spin_moments_μB": {"Mn": 4.14}}, "without_it_on_the_same_k_points": {"sizes_of_spin_moments_μB": {"Mn": 4.14}}, "list_of_orders": [{"order": "the ground state's order (spins opposed in all of the Mn1–Mn1 pairs at 2.87 Å, none of the Mn1–Mn2 pairs at 3.59 Å, none of the Mn2–Mn3 pairs at 3.60 Å and all of the Mn3–Mn3 pairs at 3.93 Å)", "energy_meV_per_magnetic_atom": -191}, {"order": "spins opposed in all of the Mn1–Mn1 pairs at 2.87 Å, none of the Mn1–Mn2 pairs at 3.59 Å, none of the Mn2–Mn3 pairs at 3.60 Å and none of the Mn3–Mn3 pairs at 3.93 Å", "energy_meV_per_magnetic_atom": -124}, {"order": "spins opposed in all of the Mn1–Mn1 pairs at 2.87 Å, all of the Mn1–Mn2 pairs at 3.59 Å, all of the Mn2–Mn3 pairs at 3.60 Å and all of the Mn3–Mn3 pairs at 3.93 Å", "energy_meV_per_magnetic_atom": -118}, {"order": "parallel spins", "energy_meV_per_magnetic_atom": 0}]}, "structure": {"cell": {"a": 2.865, "c": 18.323}, "sites": [["Mn", "1a", 0, 0, 0], ["Mn", "2g", 0, 0, 0.1961], ["Mn", "2g", 0, 0, 0.3927], ["Pd", "2h", 0.5, 0.5, 0.0981], ["Pd", "2h", 0.5, 0.5, 0.2943], ["Au", "1d", 0.5, 0.5, 0.5]], "relaxed_in": "r²SCAN", "starting_structure": "a calculated one from the Alexandria database"}, "ground_state": {"method": "r²SCAN", "program": "dft", "energy_above_hull_meV_per_atom": 13}, "notes_on_the_results": {"notes": ["By their coarse meshes of k-points, the list's energies can be several meV off.", "The crystal's relaxation moved far from the starting structure.", "Spins are opposed in all of the Mn1–Mn1 pairs at 2.87 Å and in all of the Mn2–Mn2 pairs at 2.87 Å.", "This is the lowest state found from 44 collinear starts. The list's distances and energies, per Mn, are from rougher runs with fewer k-points, on one structure close to the final one. With the two compared states relaxed and with the full k-points, this state lies 134 meV per Mn below parallel spins. The list leaves out further states, from −9.1 up."]}}